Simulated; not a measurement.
{"step": "SiH3Cl* → SiH3* + Cl*", "face": "MnP-type RhSi(011)", "about": "Part of a network of reactions for the thermal atomic layer deposition of RhSi on itself. The slab was cut from the crystal at rev-vdW-DF2's lattice (a = 5.570, b = 3.107, c = 6.393 Å), and is 7.0 Å thick, with its lowest 50% of atoms held and Si outermost. In rev-vdW-DF2 it had the lowest surface energy of 38 endings of 9 low-index faces that aren't polar, each in its smallest cell, at chemical potentials midway between those of the film's equilibria with its two neighbouring solids. In rev-vdW-DF2's tests of this slab with Cl, CO and an adatom, a finer k-mesh than the energies' moved an energy of adsorption by up to 0.02 eV (1.2%), and more held layers by 0.05 eV (3.8%), where the percentages are of those energies' mean size. The film is taken to be this form of the crystal, though it may grow in another, or be amorphous.", "method": "Plane-wave PAW DFT in our DFT code. rev-vdW-DF2 made the structures and vibrations, from starts that learned potentials proposed, and r²SCAN+rVV10, optB88-vdW and RPBE are single points on those structures. optB88-vdW is close kin to rev-vdW-DF2, so their agreement shows little, and RPBE has no dispersion, so it binds large fragments too weakly. A star marks what is adsorbed. Each fragment is alone in its cell on a clean face, where a film that grows is crowded and rough. Energies are electronic, with no zero-point energy unless they say so. The slab is Rh48Si48, with its lowest 48 atoms held, in a cell of 1.58 nm² by 25 Å, with a dipole correction. Its k-mesh is 2×2 shifted for structures and 2×2 shifted for energies, which are extrapolated from a Gaussian smearing of 0.2 eV. Each energy had a search for lower electronic states. rev-vdW-DF2's also tested for a magnet, and the other methods have spin only where it found one. Wavenumbers are with the slab held still, so by the reduced mass the stretch of a bond to one of its atoms is too low, by up to about half where that atom is much the lighter. Reactants and products are each at their lowest found, and apart, from runs that aren't among those timed here. For a metal complex that any cycle doses, a whole silane, H2, O2, O3 and N2O, that is only among the forms in which it lands from the gas. Free molecules and solids were relaxed in rev-vdW-DF2 too, in cells and meshes of their own, and each method has one cutoff for them and the slab. Atoms count as bonded within 1.22 times the sum of their covalent radii plus 0.1 Å, and hollows of different stacking aren't told apart.", "search": "The learned potential PET-MAD began 36 scans and 80 guesses with the bonds half made, and refined the lowest, which it also tried at 24 other places. Another learned potential climbed from 32 copies of the lowest tops. DFT tried 2 of the lowest paths, and a lower one may exist. Moves between sites and conformers are taken to be faster than the step. One calculator jumped between all these structures, which is the likely cause of any warning on its trajectory's energy.", "known_errors": ["Against 15 barriers of small molecules on Ru, Rh, Ir and NiAl, derived from measurements (three are those of functionals that match molecular beams, one of them RPBE), the mean absolute error was 0.41 eV (46% of the mean size) in rev-vdW-DF2, 0.50 (55%) in r²SCAN+rVV10, 0.35 (39%) in optB88-vdW and 0.16 (18%) in RPBE. On average rev-vdW-DF2 put the 7 from the gas 0.56 eV (77%) too low, the 5 splittings on the surface 0.29 eV (31%) too low and the 3 recombinations 0.28 eV (22%) too high. In rev-vdW-DF2, 29 differences between them of over 0.2 eV (0.87 on average) were 58% off, and 86% had the right sign. So rev-vdW-DF2 missed our pass mark (0.2 eV and 25%, with differences under 50% off and 85% right in sign). RPBE met it. Trends between faces are barely tested. No measured case had a halogen, a precursor or a large ligand, or was on Mo or a silicide.", "A random 162 steps were searched again on PET-MAD alone, about three times as hard and from another seed. In rev-vdW-DF2 its top was over 0.1 eV lower (about 14% of a typical barrier) in 24, and that much higher in 11. Only 10 of the lower ones were converged saddles that lead to the products, and those were at most 0.5 eV lower.", "As a test of the program alone, VASP made r²SCAN+rVV10 single points on the same structures for 1099 steps of smaller fragments without spin. Its barriers differed from our DFT code's by a mean 0.004 eV (0.6% of their mean size), and by at most 0.03."], "outcome": "The top is a saddle that was converged on DFT's forces, with a negative curvature along its mode. DFT relaxations from its two sides gave the structures before and after it. Those could stop at 0.05 eV/Å, so either may be a shelf and no true minimum. The saddle's mode hardly changes the reacting Si–Cl distance, so it's mainly another motion, such as a turn, a slide or an approach to the slab.", "top_above_the_reactants_eV": {"rev-vdW-DF2": 0.0, "r²SCAN+rVV10": 0.01, "optB88-vdW": 0.01, "RPBE": 0.04, "range": "0.04 eV, of values near zero (0.01 eV without RPBE)"}, "top_above_the_free_molecule_eV": {"rev-vdW-DF2": -0.61, "r²SCAN+rVV10": -0.68, "optB88-vdW": -0.54, "RPBE": 0.12, "range": "0.80 eV, 164% of their mean size (0.14 eV without RPBE)", "signs": "differ, but only by RPBE's"}, "reaction_energy_eV": {"rev-vdW-DF2": -1.13, "r²SCAN+rVV10": -1.23, "optB88-vdW": -1.12, "RPBE": -1.08, "range": "0.15 eV, 13% of their mean size (0.11 eV without RPBE)", "signs": "agree"}, "rates": {"about": "By transition-state theory, at kT/h over the highest in free energy of the top and the two sides, with no tunnelling, diffusion or count of equivalent paths. Where two fragments meet, a constant is per site, and is to be multiplied by both coverages. The adsorbate's atoms vibrate harmonically on a rigid slab, with imaginary modes and those under 50 cm⁻¹ raised to that, which understates the entropy of what is loosely bound.", "°C": [200, 300, 400], "forward": {"rev-vdW-DF2_zero_point_change_to_the_top_eV": -0.01, "rev-vdW-DF2_prefactor_over_the_top_at_300_°C_per_s": "1.3e+12", "log10_rate_constant_per_s": {"rev-vdW-DF2": [12.2, 12.2, 12.2], "r²SCAN+rVV10": [12.1, 12.1, 12.1], "optB88-vdW": [12.1, 12.1, 12.1], "RPBE": [11.8, 11.9, 11.9], "range": [0.4, 0.3, 0.3], "range_without_RPBE": [0.1, 0.1, 0.1]}}, "backward": {"rev-vdW-DF2_zero_point_change_to_the_top_eV": -0.01, "rev-vdW-DF2_prefactor_over_the_top_at_300_°C_per_s": "3.5e+12", "log10_rate_constant_per_s": {"rev-vdW-DF2": [0.6, 2.7, 4.2], "r²SCAN+rVV10": [-0.7, 1.6, 3.3], "optB88-vdW": [0.5, 2.7, 4.1], "RPBE": [0.7, 2.8, 4.2], "range": [1.4, 1.2, 0.9], "range_without_RPBE": [1.3, 1.1, 0.9]}}, "from_the_gas": {"about": "Of an ideal gas that is trapped at every collision, and then either leaves or takes this step, on 15 sites a nm².", "collisions_per_site_and_s_at_10_Pa": [9900.0, 9000.0, 8300.0], "log10_chance_per_collision": {"rev-vdW-DF2": [0.0, 0.0, -0.1], "r²SCAN+rVV10": [0.0, 0.0, 0.0], "optB88-vdW": [0.0, -0.1, -0.2], "RPBE": [-5.4, -5.0, -4.8], "range": [5.4, 5.0, 4.8], "range_without_RPBE": [0.0, 0.1, 0.2]}}}, "in_rev-vdW-DF2": {"apart": {"SiH3Cl*": "Si to 1 Rh; H to 1 Rh", "Cl*": "Cl to 1 Si", "SiH3*": "Si to 2 Rh; H to 1 Rh"}, "along_the_path": {"before": {"eV_against_the_top_on_the_structures_mesh": 0.0, "parting_Si1–Cl5_Å": 2.11, "bonded": "Si to 1 Rh; H to 1 Rh"}, "top": {"eV_against_the_top_on_the_structures_mesh": 0.0, "parting_Si1–Cl5_Å": 2.14, "bonded": "Si to 1 Rh; H to 1 Rh"}, "after": {"eV_against_the_top_on_the_structures_mesh": -1.15, "parting_Si1–Cl5_Å": 3.78, "bonded": "Si to 2 Rh; H to 1 Rh; Cl to 1 Si"}}, "at_the_top": {"bonds_to_the_slab_Å": {"Si1–Rh(s)": [2.41], "H2–Rh(s)": [1.67]}, "own_bonds_Å": {"Si1–H2": 1.84, "Si1–H3": 1.49, "Si1–H4": 1.5, "Si1–Cl5": 2.14}, "bader_charge_e": -0.01, "bader_charges_e": {"Si1": 2.23, "H2": -0.23, "H3": -0.64, "H4": -0.63, "Cl5": -0.73}, "work_function_eV": {"clean": 4.84, "with_it": 5.07}, "d_band_centre_of_the_bonded_atoms_when_clean_eV": -2.07, "largest_move_of_a_slab_atom_Å": 0.26, "wavenumbers_cm-1": "19i 55 101 111 253 386 432 456 676 744 785 906 1699 2049 2128", "structure_Å": "Si1 0.00 0.00 1.80; H2 -1.46 -0.91 1.14; H3 0.28 -1.19 2.66; H4 1.27 0.79 1.68; Cl5 -1.13 1.33 3.05; Rh(s) -1.21 -0.08 -0.28"}}, "run_times": ["a search for a fragment's poses with the learned potential PET-MAD (101 atoms): 338 s on 16 vCPUs (AMD EPYC).", "a search for a step's saddles with the learned potential PET-MAD (101 atoms): 3,584 s on 16 vCPUs (AMD EPYC).", "rev-vdW-DF2 search for a saddle and its ends in our DFT code, with the learned potential PET-MAD choosing the steps (101 atoms): 2,428 s on 16 vCPUs (AMD EPYC).", "rev-vdW-DF2 relaxation of a slab in our DFT code (96 atoms): 34 s on 16 vCPUs (AMD EPYC).", "rev-vdW-DF2 single point on a slab in our DFT code, with a search for lower electronic states, 3 runs (96 to 101 atoms): 30 to 333 s each on 16 vCPUs (AMD EPYC).", "r²SCAN+rVV10 single point on a slab in our DFT code, with a search for lower electronic states, 2 runs (96 to 101 atoms): 138 to 365 s each on 16 vCPUs (AMD EPYC, Intel Xeon).", "optB88-vdW single point on a slab in our DFT code, with a search for lower electronic states, 2 runs (96 to 101 atoms): 26 to 47 s each on 16 vCPUs (AMD EPYC).", "RPBE single point on a slab in our DFT code, with a search for lower electronic states, 2 runs (96 to 101 atoms): 19 to 158 s each on 16 vCPUs (AMD EPYC, Intel Xeon).", "searches for saddles and their ends with a learned potential, and not DFT (101 atoms): 22 s on one shared H100.", "rev-vdW-DF2 force constants of an adsorbate by finite differences in our DFT code (101 atoms): 486 s on 16 vCPUs (AMD EPYC)."]}